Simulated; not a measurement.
{"formula": "Hf3NiRu2", "space_group": "P4/mmm", "property": "Mössbauer parameters", "of": {"nucleus": "99Ru"}, "method": {"name": "r²SCAN", "program": "dft", "known_error": "In our tests its isomer shifts missed 11 measured ones by 0.06 mm/s on average, of a range of 1.9."}, "notes": ["The parameters are for atoms at rest. Velocities are for the γ ray of 89.4 keV. The coupling is eQVzz, for the excited level's tabulated quadrupole moment Q of +231 mb (Stone, IAEA, INDC(NDS)-0833, 2021).", "The hyperfine field rests on the calculated magnetic order, leaves out its orbital and dipolar parts, which can be as large, and isn't given as a value. In our tests on two oxides, with parallel spins, it was 0.9 and 2.9 times the measured one.", "The isomer shift is against Ru metal, from the density at the nucleus by a straight line that is fitted to the measured shifts of 11 sites. Four of those are complex ions, which we calculated in salts of our own choice. We haven't compared this nucleus's calculated couplings with measured ones.", "Spin–orbit coupling is left out, which can move the gradients at and beside Hf. In our tests it moved some heavy elements' by next to nothing, and Bi's in Bi₂Se₃ by over half.", "The gradients are those of the magnetic state, whose order, uneven filling of the orbitals or slight distortion can give a site a gradient or an asymmetry that the structure's symmetry forbids.", "The remaining notes are on the crystal's structure and ground state.", "r²SCAN can give a metal moments that are too large, or that the real one lacks, and can choose the wrong order."], "caution": "Some of these results are doubtful; see the notes after them.", "values": {"sites": {"Ru": {"isomer_shift_mm_per_s": -0.06, "quadrupole_coupling_mm_per_s": 0.06, "Vzz_1e21_V_per_m2": 0.81, "asymmetry": 0, "Vzz_axis": "along c", "contact_hyperfine_field_T": null}}}, "structure": {"cell": {"a": 3.216, "c": 9.601}, "sites": [["Hf", "1a", 0, 0, 0], ["Hf", "2g", 0, 0, 0.3378], ["Ni", "1d", 0.5, 0.5, 0.5], ["Ru", "2h", 0.5, 0.5, 0.1695]], "relaxed_in": "r²SCAN", "starting_structure": "a calculated one from the Alexandria database"}, "ground_state": {"method": "r²SCAN", "program": "dft", "energy_above_hull_meV_per_atom": 59, "magnetic_order": "antiferromagnetic"}, "notes_on_the_results": {"notes": ["At Ru, a coarser mesh of k-points changes the quadrupole coupling by 0.01 mm/s.", "At Ru the calculation gives a contact hyperfine field of size 9.6 T.", "By Löwdin's projections, Ru's d orbitals hold 7.42 electrons, and dxy + dx²−y² − (dxz + dyz)/2 − dz² is −0.01, with z along the axis of Vzz. These counts move charge from anions to cations, so they compare only between sites with like neighbours, and to about 0.03 electron. A positive imbalance makes Vzz more positive, but uneven p orbitals, which aren't counted, often outweigh it."]}, "run_times": {"this_property": ["r²SCAN single point with electric field gradients, 2 runs (12 atoms, spin-polarised): 37 s (512 k-points) and 55 s (1,125 k-points) on 16 vCPUs (AMD EPYC).", "r²SCAN single point (12 atoms, 512 k-points, spin-polarised): 40 s on 16 vCPUs (AMD EPYC).", "Together these used 35 vCPU-minutes."]}}